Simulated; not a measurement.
{"formula": "Tl2CdBr2Cl2", "space_group": "Ama2", "property": "refractive index and optical absorption", "method": {"name": "r²SCAN+rVV10 by independent particles, moved to HSE06's gap, without excitons, local fields, phonons or spin–orbit coupling", "program": "dft", "known_error": "In our tests on 54 crystals with direct gaps over 1.2 eV, it missed the refractive index measured below the gap by 3% on average, while Abbe numbers were about a quarter too high, and absorption near the edge was often only half the measured."}, "notes": ["If p, d or f levels of Tl form a band edge, spin–orbit coupling mixes them, which can brighten a weak or forbidden transition, though not one that parity forbids, and can shrink the spread between polarisations.", "The onsets share the error of HSE06's gap. In our tests on ten halides of Tl or Pb, HSE06 without spin–orbit coupling missed the measured gap by 0.3 eV on average, either way.", "In our tests on five halides of Tl or Pb, HSE06's gap with the coupling was 0.4 to 1.0 eV narrower than the measured one.", "Coordinates of k are in the reciprocal axes of the conventional cell.", "The remaining notes are on the crystal's structure and ground state.", "Without spin–orbit coupling, the gap in r²SCAN+rVV10 of a halide of Tl or Pb is typically about 10% too narrow.", "With spin–orbit coupling a gap in r²SCAN+rVV10 is usually too narrow, so it needn't be nearer the real one than the gap without."], "caution": "Some of these results are doubtful; see the notes after them.", "values": {"refractive_index_at_long_wavelengths": 2.04, "electronic_permittivity": 4.15, "refractive_index_at_589_nm": 2.11, "refractive_index_at_589_nm_by_polarisation": {"along a": 2.13, "along b": 2.09, "along c": 2.11}, "birefringence_at_long_wavelengths": 0.04, "birefringence_at_589_nm": 0.047, "abbe_number": 19, "onset_of_direct_absorption_at_1_per_μm_eV": 3.99, "onset_above_band_gap_eV": 0.24, "onset_of_direct_absorption_at_10_per_μm_eV": 4.53, "direct_absorption_at_589_nm_per_μm": 0, "efficiency_of_an_ideal_solar_cell_0.5_μm_thick_by_direct_absorption_percent": 0.1}, "structure": {"cell": {"a": 10.73, "b": 10.354, "c": 7.835}, "sites": [["Tl", "4a", 0, 0, 0], ["Tl", "4b", 0.25, 0.219, 0.4659], ["Cd", "4b", 0.25, 0.2908, 0.9713], ["Br", "8c", 0.0459, 0.2987, 0.1505], ["Cl", "4b", 0.25, 0.0787, 0.8152], ["Cl", "4b", 0.25, 0.4656, 0.7544]], "relaxed_in": "r²SCAN+rVV10", "starting_structure": "a calculated one, made by putting other elements into a structure from the Materials Project or the Crystallography Open Database and relaxing it with the learned potential PET-OMat"}, "ground_state": {"method": "r²SCAN+rVV10", "program": "dft", "energy_above_hull_meV_per_atom": 49, "magnetic_order": "none"}, "notes_on_the_results": {"notes": ["Every transition is moved up by 0.47 eV, which makes the least direct gap 3.75 eV, as in HSE06. That is also its band gap.", "The transition across r²SCAN+rVV10's least direct gap, at the zone-boundary point k = (0, 1, 0), is weak: its Kane energy 2|p|²/m is 0.09 eV, as a mean over polarisations (0.00 along a, 0.27 along b and 0.00 along c). The first transition at that point whose mean Kane energy is 1 eV or more lies 0.75 eV higher.", "Some polarisation reaches 1 per μm at 3.94 eV, and at 4.08 eV all of them do, a spread of 0.14 eV. By axis, it is first reached at 3.94 eV along a, 4.08 eV along b and 4.01 eV along c.", "Up to 11 eV, the mean ε₂, smoothed by 0.1 eV, has peaks of 6.1 at 6.1 eV and 5.9 at 7.1 eV.", "Spin–orbit coupling, which is left out, narrows the least direct gap by 0.38 eV, and may move the onsets by as much."]}, "run_times": {"this_property": ["HSE06 single point with band energies (14 atoms, 16 k-points, bands at 2 k-points): 31 s on 16 vCPUs (Intel Xeon).", "r²SCAN+rVV10 single point with independent-particle optics (14 atoms, 48 k-points, 24-point k-mesh for the optics, 150 bands, k·p interpolation between the k-points): 2.2 min on 4 vCPUs (Intel Xeon).", "r²SCAN+rVV10 single point with independent-particle optics (14 atoms, 48 k-points, 1 k-point for the optics, 32 empty bands): 66 s on 4 vCPUs (Intel Xeon).", "Together these used 22 vCPU-minutes."]}}